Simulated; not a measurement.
{"formula": "GdAgTe2", "space_group": "P-42_1m", "property": "refractive index and optical absorption", "method": {"name": "r²SCAN+rVV10 by independent particles, moved to HSE06's gap, without excitons, local fields, phonons or spin–orbit coupling", "program": "dft", "known_error": "We have no test on magnets, and in our tests on 54 other crystals with direct gaps over 1.2 eV, it missed the refractive index measured below the gap by 3% on average."}, "notes": ["In a magnet one shift for all transitions is crude, and those within an ion's own shell, which colour many such crystals, are missing. If p, d or f levels of Te form a band edge, spin–orbit coupling mixes them, which can brighten a weak or forbidden transition, though not one that parity forbids, and can shrink the spread between polarisations. r²SCAN+rVV10 misplaces the f levels of Gd, so the transitions from or to them are unreliable.", "The onsets share the error of HSE06's gap. In our tests on 80 compounds of Cu or Ag, HSE06 missed the measured gap by 0.35 eV on average, and was usually too narrow.", "The remaining notes are on the crystal's structure and ground state.", "Without spin–orbit coupling, a narrow gap in r²SCAN+rVV10 of a compound of Sb, Te, Hg or Tl can be too wide as well as too narrow.", "r²SCAN+rVV10 can choose the wrong magnetic order, or give one to a crystal that really has none."], "caution": "Some of these results are doubtful; see the notes after them.", "values": {"refractive_index_at_long_wavelengths": 3.08, "electronic_permittivity": 9.46, "refractive_index_at_589_nm": 3.89, "refractive_index_at_589_nm_by_polarisation": {"across c": 3.91, "along c": 3.83}, "birefringence_at_long_wavelengths": 0.092, "birefringence_at_589_nm": 0.11, "abbe_number": null, "onset_of_direct_absorption_at_1_per_μm_eV": 1.9, "onset_above_band_gap_eV": 0.43, "onset_of_direct_absorption_at_10_per_μm_eV": 2.29, "direct_absorption_at_589_nm_per_μm": 4.0, "efficiency_of_an_ideal_solar_cell_0.5_μm_thick_by_direct_absorption_percent": 19.5}, "structure": {"cell": {"a": 7.147, "c": 4.668}, "sites": [["Ag", "2a", 0, 0, 0], ["Gd", "2c", 0, 0.5, 0.1997], ["Te", "4e", 0.2029, 0.7029, 0.7136]], "relaxed_in": "r²SCAN+rVV10", "starting_structure": "a calculated one, made by putting other elements into a structure from the Materials Project or the Crystallography Open Database and relaxing it with the learned potential PET-OMat"}, "ground_state": {"method": "r²SCAN+rVV10", "program": "dft", "energy_above_hull_meV_per_atom": 1, "magnetic_order": "antiferromagnetic"}, "notes_on_the_results": {"notes": ["Every transition is moved up by 0.39 eV, which makes the least direct gap 1.50 eV, as in HSE06. The band gap in HSE06 is 1.47 eV, and without phonons nothing is absorbed between the two.", "The transition across r²SCAN+rVV10's least direct gap is forbidden or nearly so: its Kane energy 2|p|²/m is under 0.01 eV. The first transition at that point whose mean Kane energy is 1 eV or more lies 0.45 eV higher.", "Direct absorption that is under 1 per μm, but can still matter in a thick piece, begins at the least direct gap of 1.50 eV.", "Some polarisation reaches 1 per μm at 1.86 eV, and at 1.95 eV all of them do, a spread of 0.10 eV. By axis, it is first reached at 1.94 eV across c and 1.86 eV along c.", "Up to 8 eV, the mean ε₂, smoothed by 0.1 eV, has a peak of 11 at 3.4 eV.", "Light of 589 nm lies above the direct gap, so the index there is the real part of a complex one, which we haven't tested and which can change fast with the wavelength. The mean index rises by 0.5571 from 656 to 486 nm, for an Abbe number of 5.2, which doesn't count, since the crystal absorbs at or near those wavelengths.", "Sunlight (AM1.5G) offers 30.2 mA/cm² above the band gap of 1.47 eV, of which a film 500 nm thick on a mirror, with no reflection at its front, absorbs 18.3. With only the radiative loss of a perfect absorber with that gap, a film's efficiency would be 19.5%.", "The order of its spins splits polarisations that the given structure makes alike, so the spread of the onsets is unsure, and the birefringence may owe something to that order."]}, "run_times": {"this_property": ["HSE06 single point with band energies (16 atoms, 3×3×3 k-mesh, bands at 8 k-points, spin-polarised): 2.3 min on 32 vCPUs (Intel Xeon).", "PBEsol+U single point (16 atoms, 6 k-points, spin-polarised): 23 s on 4 vCPUs (Intel Xeon).", "HSE06 single point (16 atoms, 3×3×3 k-mesh, spin-polarised): 2.0 min on 16 vCPUs (Intel Xeon).", "r²SCAN+rVV10 single point with independent-particle optics (16 atoms, 90 k-points, 270 bands, k·p interpolation between the k-points, spin-polarised): 4.4 min on 16 vCPUs (Intel Xeon).", "r²SCAN+rVV10 single point with independent-particle optics (16 atoms, 90 k-points, 1 k-point for the optics, 74 empty bands, spin-polarised): 3.4 min on 16 vCPUs (Intel Xeon).", "Together these used 3.8 vCPU-hours."]}}